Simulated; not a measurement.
{"formula": "SrZnO2", "space_group": "R-3m", "property": "Bader charges", "method": {"name": "r²SCAN, with Bader's analysis of the density", "program": "our DFT code", "known_error": "In our tests on over 100 crystals, our DFT code's and VASP's mean charges of an element differed by 0.01 e in the median, and by about 0.3 e at most, in perchlorates, where our DFT code's match a calculation with all the electrons."}, "notes": ["A Bader charge is not an oxidation state: in a salt it's usually smaller, and in an alloy it also counts how the atoms share the space.", "Our own script averages the atoms' charges, and gives any maximum of the density on a bond between two like atoms of a non-metal or metalloid to those atoms.", "The remaining notes are on the crystal's structure and ground state.", "The gap in r²SCAN is typically 20 to 30% too narrow, by our tests."], "values": {"mean_charges_e": {"Sr": 1.63, "Zn": 1.02, "O": -1.33}, "mean_basin_volumes_Å3": {"Sr": 17.3, "Zn": 20.4, "O": 18.7}}, "structure": {"cell": {"a": 3.812, "c": 17.878}, "sites": [["Sr", "3a", 0, 0, 0], ["Zn", "3b", 0, 0, 0.5], ["O", "6c", 0, 0, 0.4026]], "relaxed_in": "r²SCAN", "starting_structure": "a calculated one from the Open Quantum Materials Database"}, "ground_state": {"method": "r²SCAN", "program": "our DFT code", "energy_above_hull_meV_per_atom": 138, "magnetic_order": "none"}, "notes_on_the_results": {"notes": ["The remaining notes are on the crystal's structure and ground state.", "The crystal lies 138 meV per atom above another structure of this formula, a measured one (COD 1540012) in space group Pnma."]}, "run_times": {"this_property": ["Our DFT code, r²SCAN single point with Bader charges (4 atoms, 500 k-points): 5 s on 4 vCPUs (AMD EPYC)."]}}